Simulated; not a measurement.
{"material": "amorphous SiO₂/largely crystalline HfO₂ with an oxide layer of 50% Li and 50% Sc", "family": "dipole layers between amorphous silica and largely crystalline hafnia", "design": {"dopant": "Sc", "codopant": "Li", "share": 50}, "added_cations_1e14_per_cm2": {"Li": 3.63, "Sc": 3.63}, "method": "Learned potentials made this structure. NEP89 quenched the two films, and PET-MAD relaxed them, and then, with every mass set to 25 u, melted the middle of the stack at 5000 K, held it at 3200 K for 4.5 ps, cooled it to 1400 K in 9 ps and then to 100 K, and relaxed it. r²SCAN at 500 eV (PAW, Γ point, dipole correction) then relaxed it for up to 12 steps, towards 0.12 eV/Å. Atoms tagged 0 stayed where the potentials put them, and those tagged 2 moved as one body. The undoped stacks' and crystalline oxides' values were calculated beforehand in the DFT code, with the same PAW files. A threshold shift is the vacuum step of a blank, which is the same stack with a layer of HfO₂, less this stack's.", "check_against_measurements": "This method missed its check: for six elements, differences between mean shifts were 0.32 V off, where 0.25 was allowed and predicting no change gives 0.44. That supports a large change's direction, and not its size. The other quantities are unchecked. No measured shift was compared for Li. Measured with Sc alone, in other stacks: −0.05 V for a whole film of its oxide, with fixed charge taken out (Adachi et al., ECS Transactions 11(4), 157, 2007).", "limits": "There is no silicon channel, gate metal or fixed charge, and the layer was put at the interface by hand. The potentials have no explicit long-range electrostatics. PET-MAD's energies favour large dipoles more than r²SCAN's do, so it probably exaggerates differences between layers. The slab's free faces can set its gap. The melt's height is fixed by an assumed volume for each oxide, which the added thickness mostly repeats.", "note": "This is one small glass. Its step scatters from glass to glass by 0.6 to 1.2 V, depending on the layer, so only the mean of many is a prediction. A state's shares are as the DFT code divides it among the atoms, and another division would give other shares.", "zero_of_the_shifts": "The blank only adds HfO₂ to HfO₂, which should shift nothing, yet its vacuum step lies 0.26 ± 0.05 V from that of the stack with no layer, for an unknown cause. So the zero of these shifts is unsure by about that much, and those from the blank were mostly more negative than the measured ones.", "threshold_shift_of_all_cells_V": {"mean": -0.654, "standard_error": 0.082, "cells": 128, "mean_from_the_stack_with_no_layer": -0.389}, "r2SCAN": {"vacuum_step_hafnia_less_silica_eV": -1.116, "slab_gap_eV": 3.877, "highest_filled_state_shares": {"O": 0.94, "Si": 0.05, "Hf": 0.0, "Li": 0.01, "Sc": 0.0}, "lowest_empty_state_shares": {"O": 0.22, "Si": 0.01, "Hf": 0.04, "Li": 0.01, "Sc": 0.72}, "threshold_shift_V": -0.223, "largest_force_left_eV_per_angstrom": 0.083, "dopants": {"Li": {"effective_coordination_number": 3.23, "oxygen_bond_angstrom": 1.994, "share_of_its_oxygens_on_Si": 0.73, "share_of_its_oxygens_on_Hf": 0.4}, "Sc": {"effective_coordination_number": 4.97, "oxygen_bond_angstrom": 2.09, "share_of_its_oxygens_on_Si": 0.56, "share_of_its_oxygens_on_Hf": 0.5}}, "Si_O_Si_bridges": 40, "oxygens_on_one_Si": 16, "O_O_bonds": 0}, "structure_from_the_learned_potentials": {"cell_angstrom": [10.5, 10.5, 28.0], "elements": "O Si O O O O Si O O O Si O O O Si O O Si O Si O Si O O O Si O Si Si O Si Si O O O O Si O O O O O Si O O O O O Si Si Si Si O O O O O O O O Si O O Si Si Si O O Si O Si O Hf O O O Hf Hf Hf O O O Hf Hf O O O Hf Hf O O Hf O O O O Hf O O Hf Hf Hf O O O O O O Hf O Hf O O O O O Hf O Hf Hf O Hf O Hf O O O O O O Hf O Hf O O O O O Hf Hf O O O O O O Li O Sc O Li Sc O O O Sc O Sc Li Li", "tags": "1010111101100101101110101000101111011100001000010010101001000001011011002222222111221221121211111221122211222111212121212121212122112212121112111111111111111111", "positions_angstrom": [[3.639, 3.78, 14.446], [9.276, 6.598, 8.802], [1.512, 10.46, 10.618], [2.996, 5.014, 5.085], [8.151, 2.819, 10.793], [9.372, 7.254, 12.663], [9.973, 1.558, 14.106], [1.293, 7.069, 13.761], [1.563, 6.036, 6.816], [8.574, 6.348, 10.317], [0.218, 0.823, 11.102], [9.256, 2.443, 7.37], [2.486, 1.594, 8.81], [6.702, 6.7, 12.46], [8.118, 1.306, 7.259], [9.313, 0.535, 10.308], [4.567, 5.105, 12.219], [5.619, 5.34, 8.356], [3.998, 1.035, 10.864], [2.914, 0.414, 9.851], [10.322, 3.179, 13.803], [3.418, 9.474, 7.339], [9.167, 3.558, 16.794], [8.483, 7.932, 8.284], [4.726, 0.186, 13.169], [4.455, 5.193, 5.788], [5.246, 6.572, 5.426], [1.819, 4.564, 6.153], [5.208, 1.076, 11.939], [4.248, 5.209, 7.446], [2.795, 4.015, 15.835], [1.314, 3.767, 10.123], [8.373, 4.846, 12.588], [0.479, 4.849, 11.0], [0.328, 7.123, 8.749], [4.579, 6.828, 14.271], [8.239, 6.343, 11.947], [3.903, 4.115, 17.128], [0.644, 3.569, 8.657], [4.739, 2.2, 7.502], [10.146, 8.079, 6.375], [4.772, 8.794, 6.764], [10.222, 7.207, 14.084], [6.522, 4.073, 7.837], [7.016, 1.912, 6.225], [3.622, 9.763, 8.942], [6.17, 6.789, 7.884], [6.62, 0.742, 11.173], [5.922, 2.996, 6.746], [5.887, 7.631, 6.511], [7.844, 1.333, 10.235], [8.675, 8.676, 6.858], [0.323, 0.852, 15.268], [8.685, 10.321, 6.907], [0.728, 2.387, 10.908], [0.257, 4.085, 6.05], [2.465, 3.141, 6.674], [2.988, 6.647, 10.719], [2.119, 8.528, 7.192], [7.323, 1.287, 8.674], [10.026, 3.853, 7.503], [3.101, 0.407, 6.606], [5.366, 3.873, 5.486], [5.462, 5.951, 13.283], [0.922, 7.451, 7.255], [5.149, 3.267, 14.111], [9.901, 8.606, 14.853], [9.201, 5.213, 7.904], [3.824, 5.346, 10.761], [5.266, 5.178, 9.904], [3.167, 1.871, 7.354], [7.318, 8.254, 6.021], [9.78, 2.375, 21.385], [8.425, 9.379, 22.846], [3.174, 5.875, 22.855], [8.424, 5.874, 22.847], [9.792, 5.874, 21.378], [7.123, 4.122, 22.484], [9.792, 9.376, 21.377], [9.555, 5.848, 19.028], [0.865, 4.176, 17.829], [1.482, 0.203, 17.698], [1.878, 7.625, 22.485], [7.13, 7.626, 22.477], [1.624, 7.855, 17.061], [8.366, 0.639, 20.895], [5.975, 2.377, 22.913], [0.47, 6.148, 17.423], [8.289, 7.68, 18.802], [3.116, 4.117, 20.904], [9.588, 6.0, 15.08], [1.87, 0.627, 22.492], [2.08, 5.487, 15.902], [4.104, 9.414, 19.129], [7.062, 5.83, 19.04], [9.45, 9.374, 19.363], [5.6, 9.268, 17.508], [0.722, 2.375, 22.915], [5.645, 4.123, 21.1], [5.606, 2.362, 17.525], [2.634, 4.183, 18.873], [4.54, 5.875, 21.383], [0.396, 4.123, 21.102], [5.984, 5.88, 22.905], [9.484, 0.427, 17.255], [9.562, 2.353, 19.165], [3.129, 7.627, 20.901], [5.644, 0.629, 21.101], [4.528, 2.376, 21.392], [1.772, 6.073, 18.977], [3.025, 0.74, 18.797], [4.301, 5.805, 19.209], [5.986, 9.374, 22.907], [4.327, 2.402, 19.164], [5.655, 7.627, 21.089], [8.41, 1.857, 14.48], [7.123, 0.628, 22.484], [6.581, 4.171, 17.128], [4.54, 9.377, 21.385], [4.096, 0.151, 15.057], [3.166, 2.378, 22.873], [0.385, 2.16, 17.417], [8.367, 4.116, 20.896], [8.232, 4.047, 18.655], [0.733, 5.879, 22.909], [1.783, 2.322, 19.021], [3.174, 9.378, 22.857], [5.451, 2.139, 15.26], [0.396, 0.63, 21.102], [3.115, 0.639, 20.906], [5.642, 5.912, 17.673], [4.35, 7.53, 17.194], [1.872, 4.122, 22.491], [8.417, 2.377, 22.864], [5.602, 9.571, 15.514], [0.407, 7.626, 21.092], [6.887, 7.539, 17.149], [8.38, 7.627, 20.891], [8.22, 0.547, 18.786], [0.351, 9.53, 16.429], [7.039, 2.432, 18.968], [0.732, 9.372, 22.908], [9.627, 7.819, 17.286], [6.97, 9.316, 18.989], [5.4, 2.597, 12.609], [10.288, 0.796, 12.669], [8.392, 7.632, 15.861], [2.581, 9.416, 15.189], [9.704, 3.603, 11.877], [2.902, 4.016, 10.296], [7.133, 0.785, 15.364], [3.052, 7.563, 18.741], [6.729, 0.652, 17.283], [4.2, 0.693, 17.126], [6.13, 4.611, 14.147], [8.748, 4.018, 14.906], [1.952, 2.682, 16.103], [2.82, 7.372, 15.137], [6.593, 3.82, 11.436], [1.42, 6.65, 11.648]]}, "structure_after_r2SCAN": {"cell_angstrom": [10.5, 10.5, 28.0], "elements": "O Si O O O O Si O O O Si O O O Si O O Si O Si O Si O O O Si O Si Si O Si Si O O O O Si O O O O O Si O O O O O Si Si Si Si O O O O O O O O Si O O Si Si Si O O Si O Si O Hf O O O Hf Hf Hf O O O Hf Hf O O O Hf Hf O O Hf O O O O Hf O O Hf Hf Hf O O O O O O Hf O Hf O O O O O Hf O Hf Hf O Hf O Hf O O O O O O Hf O Hf O O O O O Hf Hf O O O O O O Li O Sc O Li Sc O O O Sc O Sc Li Li", "tags": "1010111101100101101110101000101111011100001000010010101001000001011011002222222111221221121211111221122211222111212121212121212122112212121112111111111111111111", "positions_angstrom": [[3.784, 3.669, 14.173], [9.276, 6.598, 8.802], [1.604, 10.46, 10.644], [2.996, 5.014, 5.085], [8.236, 2.764, 10.736], [9.502, 7.189, 12.513], [10.053, 1.562, 14.021], [1.447, 6.987, 13.579], [1.563, 6.036, 6.816], [8.561, 6.296, 10.261], [0.281, 0.822, 11.029], [9.256, 2.443, 7.37], [2.486, 1.594, 8.81], [6.794, 6.7, 12.384], [8.118, 1.306, 7.259], [9.411, 0.502, 10.187], [4.593, 5.152, 12.174], [5.619, 5.34, 8.356], [4.131, 1.098, 10.719], [2.968, 0.432, 9.838], [10.398, 3.176, 13.743], [3.418, 9.474, 7.339], [9.456, 3.486, 16.605], [8.483, 7.932, 8.284], [4.733, 0.244, 13.024], [4.455, 5.193, 5.788], [5.246, 6.572, 5.426], [1.819, 4.564, 6.153], [5.322, 1.073, 11.805], [4.248, 5.209, 7.446], [3.011, 3.889, 15.596], [1.364, 3.771, 10.095], [8.422, 4.803, 12.511], [0.535, 4.847, 10.977], [0.328, 7.123, 8.749], [4.759, 6.804, 14.226], [8.311, 6.299, 11.886], [4.17, 4.042, 16.836], [0.644, 3.569, 8.657], [4.739, 2.2, 7.502], [10.146, 8.079, 6.375], [4.772, 8.794, 6.764], [10.382, 7.126, 13.91], [6.522, 4.073, 7.837], [7.016, 1.912, 6.225], [3.622, 9.763, 8.942], [6.17, 6.789, 7.884], [6.744, 0.625, 11.132], [5.922, 2.996, 6.746], [5.887, 7.631, 6.511], [7.932, 1.278, 10.197], [8.675, 8.676, 6.858], [0.491, 0.856, 15.104], [8.685, 10.321, 6.907], [0.804, 2.38, 10.864], [0.257, 4.085, 6.05], [2.465, 3.141, 6.674], [3.047, 6.653, 10.576], [2.119, 8.528, 7.192], [7.323, 1.287, 8.674], [10.026, 3.853, 7.503], [3.101, 0.407, 6.606], [5.366, 3.873, 5.486], [5.576, 5.931, 13.197], [0.922, 7.451, 7.255], [5.313, 3.214, 13.903], [10.078, 8.545, 14.646], [9.201, 5.213, 7.904], [3.863, 5.346, 10.719], [5.321, 5.144, 9.901], [3.167, 1.871, 7.354], [7.318, 8.254, 6.021], [10.063, 2.239, 21.106], [8.708, 9.243, 22.566], [3.458, 5.739, 22.576], [8.708, 5.738, 22.568], [10.076, 5.738, 21.099], [7.406, 3.986, 22.205], [10.076, 9.24, 21.097], [9.821, 5.694, 18.783], [1.183, 4.023, 17.54], [1.718, 0.078, 17.478], [2.161, 7.488, 22.206], [7.413, 7.489, 22.197], [1.85, 7.705, 16.829], [8.65, 0.503, 20.616], [6.258, 2.241, 22.634], [0.706, 5.978, 17.177], [8.525, 7.565, 18.531], [3.4, 3.981, 20.625], [9.737, 5.938, 14.902], [2.153, 0.491, 22.213], [2.273, 5.349, 15.639], [4.362, 9.288, 18.843], [7.311, 5.712, 18.722], [9.712, 9.237, 19.088], [5.812, 9.142, 17.213], [1.006, 2.239, 22.636], [5.929, 3.986, 20.821], [5.866, 2.245, 17.242], [2.925, 4.045, 18.614], [4.824, 5.739, 21.104], [0.68, 3.986, 20.823], [6.268, 5.744, 22.626], [9.714, 0.297, 17.025], [9.823, 2.227, 18.908], [3.412, 7.491, 20.622], [5.928, 0.493, 20.821], [4.811, 2.24, 21.113], [2.039, 5.917, 18.712], [3.264, 0.635, 18.556], [4.582, 5.668, 18.928], [6.269, 9.238, 22.627], [4.588, 2.308, 18.893], [5.938, 7.491, 20.81], [8.486, 1.834, 14.383], [7.406, 0.492, 22.205], [6.887, 4.058, 16.78], [4.823, 9.241, 21.105], [4.095, 0.151, 14.898], [3.449, 2.242, 22.594], [0.644, 2.028, 17.18], [8.65, 3.98, 20.617], [8.488, 3.929, 18.41], [1.016, 5.742, 22.63], [2.039, 2.202, 18.795], [3.457, 9.242, 22.578], [5.626, 2.078, 15.028], [0.68, 0.493, 20.822], [3.398, 0.503, 20.627], [5.886, 5.786, 17.354], [4.559, 7.398, 16.931], [2.155, 3.986, 22.212], [8.7, 2.241, 22.585], [5.604, 9.524, 15.248], [0.69, 7.49, 20.813], [7.103, 7.44, 16.845], [8.663, 7.491, 20.612], [8.447, 0.418, 18.513], [0.589, 9.409, 16.212], [7.291, 2.314, 18.677], [1.016, 9.236, 22.629], [9.869, 7.671, 17.048], [7.215, 9.189, 18.696], [5.591, 2.61, 12.392], [10.281, 0.817, 12.566], [8.616, 7.534, 15.642], [2.603, 9.366, 15.022], [9.773, 3.564, 11.839], [2.954, 4.009, 10.261], [7.149, 0.649, 15.028], [3.294, 7.423, 18.49], [6.945, 0.514, 16.992], [4.412, 0.644, 16.898], [6.25, 4.58, 14.017], [8.759, 3.976, 14.833], [2.301, 2.474, 15.887], [2.968, 7.291, 14.987], [6.696, 3.839, 11.197], [1.494, 6.644, 11.542]]}, "run_times": ["melt and quench of 2 cells with the learned potential PET-MAD, 64 runs (160 atoms): 2,253 to 5,041 s each on 4 vCPUs (AMD EPYC, Intel Xeon).", "r²SCAN relaxation, 128 runs (160 atoms): 98 to 742 s each on 16 vCPUs (AMD EPYC, Intel Xeon).", "HSE06 single point, 4 runs (160 atoms): 437 to 565 s each on 16 vCPUs (AMD EPYC)."]}